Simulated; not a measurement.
{"formula": "SbICl6", "space_group": "P-1", "property": "relaxed structure and formation energy", "method": {"name": "r²SCAN+rVV10", "program": "dft", "known_error": "On crystals of molecules or chains in our tests, it missed measured formation enthalpies by 0.07 eV per atom and volumes by 3% on average. Its competing phases and elements may have used any of our builds. Put on one zero, their energies agreed within 0.13 meV per atom in nine of ten, but about one magnetic run in fifty ended in another state."}, "notes": ["A learned potential took the relaxation's first steps, and DFT finished it. No distortion of lower symmetry was looked for, except any that an order of spins or orbitals brings, so the crystal may be unstable against one.", "The values with spin–orbit coupling rest on a further run, with no atom moved. All the others leave it out.", "The hull is built from a list of measured and predicted phases of these elements, in the same method. Most of those were relaxed by a learned potential and then loosely by DFT, which in a few left the potential's cell as it was.", "A label such as Cl1 counts that element's sites, in the structure's order.", "The formation energy is relative to rhombohedral Sb, solid I₂ and Cl₂ molecules.", "The gap of a halide in r²SCAN+rVV10 is typically 25 to 35% too narrow, by our tests.", "With spin–orbit coupling a gap in r²SCAN+rVV10 is usually too narrow, so it needn't be nearer the real one than the gap without."], "caution": "Some of these results are doubtful; see the notes after them.", "values": {"formation_energy_eV_per_atom": -0.714, "energy_above_hull_meV_per_atom": 38, "cohesive_energy_eV_per_atom": 2.23, "band_gap_eV": 1.53, "gap_is_direct": true, "least_direct_gap_eV": 1.53, "density_g_per_cm3": 3.03, "volume_Å3_per_atom": 31.56, "magnetic_order": "none", "formation_energy_with_spin_orbit_eV_per_atom": -0.715, "band_gap_with_spin_orbit_eV": 1.35, "least_direct_gap_with_spin_orbit_eV": 1.41, "dimensions_of_bonding": 1, "is_polar": false, "nearest_neighbours_Å": {"Sb–Cl": 2.35, "I–Cl": 2.56}, "neighbours": {"Sb": "6 Cl (4 at 2.35 and 2 at 2.52 Å) [SbCl₆ octahedron, angles 87 to 93°]", "I": "2 Cl at 2.56 Å (180° apart)", "Cl1": "1 Sb at 2.52 Å and 1 I at 2.56 Å (Sb–Cl–I 111°)", "Cl2": "1 Sb at 2.35 Å", "Cl3": "1 Sb at 2.35 Å"}, "lowest_mixture_of_other_formulas": [{"formula": "SbCl5", "space_group": "P2_1/c", "share_of_atoms": 0.5, "formation_energy_eV_per_atom": -0.907, "structure_is_from": "the Materials Project"}, {"formula": "SbI3Cl8", "space_group": "P-1", "share_of_atoms": 0.5, "formation_energy_eV_per_atom": -0.596, "structure_is_from": "the Materials Project"}], "energy_above_that_mixture_meV_per_atom": 38}, "structure": {"cell": {"a": 6.538, "b": 7.08, "c": 6.817, "alpha": 105.85, "beta": 93.8, "gamma": 120.81}, "sites": [["Sb", "1a", 0, 0, 0], ["I", "1g", 0, 0.5, 0.5], ["Cl", "2i", 0.1433, 0.7247, 0.8989], ["Cl", "2i", 0.2328, 0.2083, 0.7959], ["Cl", "2i", 0.346, 0.2343, 0.2897]], "relaxed_in": "r²SCAN+rVV10", "before_relaxation": {"source": "a calculated one from the Alexandria database", "space_group": "P-1", "cell": {"a": 6.836, "b": 7.565, "c": 7.919, "alpha": 113.08, "beta": 107.39, "gamma": 101.84}, "sites": [["Sb", "1a", 0, 0, 0], ["I", "1g", 0, 0.5, 0.5], ["Cl", "2i", 0.1149, 0.6859, 0.8839], ["Cl", "2i", 0.1194, 0.1095, 0.7925], ["Cl", "2i", 0.3589, 0.1919, 0.2677]]}}, "notes_on_the_results": {"notes": ["The crystal's relaxation moved far from the starting structure.", "The strongest bonds, judged by their lengths, form chains, and the shortest contact between those is Cl–Cl at 3.47 Å.", "Another structure of this formula, one built by analogy with a form of PICl₆, in space group P-42_1m, made of separate ICl₂ and SbCl₄ groups, lies 88 meV per atom above the crystal.", "No moments survive from a start with parallel spins.", "The band gap is direct, at Γ."]}, "run_times": {"relaxation_and_ground_state": ["The learned potential PET-MAD, first guess at the structure, which DFT may not use (8 atoms): 9 s on 4 vCPUs (AMD EPYC).", "r²SCAN+rVV10 single point, 2 runs (8 atoms): 8 s (3×3×3 k-mesh) and 20 s (36 k-points, spin-polarised) on 4 vCPUs (Intel Xeon).", "r²SCAN+rVV10 relaxation, 3 runs (8 atoms): from 6 s (48 k-points, 2 steps) to 13 s (36 k-points, 18 steps) on 16 vCPUs (Intel Xeon), summing to 27 s.", "r²SCAN+rVV10 single point with band energies (8 atoms, 48 k-points, bands at 142 k-points): 19 s on 16 vCPUs (Intel Xeon).", "r²SCAN+rVV10 single point with band energies (8 atoms, 48 k-points, bands at 23 k-points): 17 s on 4 vCPUs (Intel Xeon).", "r²SCAN+rVV10+SOC single point with band energies, 2 runs (8 atoms, 3×3×3 k-mesh): 8 s (bands at 13 k-points) and 9 s (with a search for the band edges over many further k-points) on 16 vCPUs (Intel Xeon).", "Together these used 20 vCPU-minutes."]}}